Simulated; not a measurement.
{"formula": "BaGa2Se2S2", "space_group": "Cccm", "property": "Seebeck coefficient against doping and temperature", "of": {"carriers": "electrons"}, "method": {"name": "Boltzmann equation at a constant relaxation time, on r²SCAN's bands with spin–orbit coupling and without rVV10", "program": "The DFT code and BoltzTraP2 26.3.1", "known_error": "In our only tests with gaps over 1 eV in r²SCAN, on three oxides and TiCoSb, whose gaps reach 2.2 eV, it fell short of all 14 measured coefficients, typically by a third. Our checks add no k-points between the lines that a note describes, so a value can occasionally be off by several times what they show, above all where many bands cross near an edge, as in a supercell."}, "notes": ["Each mass is that of one parabolic band with as many electrons and the same conductivity or Seebeck coefficient.", "The values without an axis are for grains of all orientations side by side.", "While one sign of carrier conducts, the coefficient depends on how the relaxation time changes with energy, and not on its length. The second set of values has scattering in proportion to the density of states, which in doped crystals missed measurements by more, nearly always falling short, and sometimes had the wrong sign.", "Doping only moves the Fermi level in the static crystal's bands, which is crude at 10²¹ per cm³. Phonon drag and polarons are left out, and whether the crystal can be so doped or so heated isn't calculated.", "The remaining notes are on the crystal's structure and ground state.", "The gap in r²SCAN+rVV10 is typically 20 to 30% too narrow, by our tests."], "caution": "Some of these results are doubtful; see the notes after them.", "structure": {"cell": {"a": 6.145, "b": 11.006, "c": 11.214}, "sites": [["Ba", "4a", 0, 0, 0.25], ["Ga", "8l", 0.0077, 0.2567, 0], ["Se", "8l", 0.2431, 0.9156, 0], ["S", "8k", 0.25, 0.25, 0.1556]], "relaxed_in": "r²SCAN+rVV10", "starting_structure": "a calculated one, made by putting other elements into a structure from the Materials Project or the Crystallography Open Database and relaxing it with the learned potential PET-OMat"}, "values": {"net_doping_per_cm3": [1e+18, 1e+19, 1e+20, 1e+21], "seebeck_coefficient_microvolt_per_K": {"300 K": [-383, -195, -60, null], "600 K": [-477, -282, -118, -50], "900 K": [-541, -346, -172, -74]}, "seebeck_coefficient_with_scattering_by_density_of_states_microvolt_per_K": {"300 K": [-337, -152, -34, null], "600 K": [-422, -229, -64, 27], "900 K": [-472, -276, -95, 22]}, "seebeck_coefficient_by_axis_microvolt_per_K": {"a": {"300 K": [-383, -194, -62, null], "600 K": [-479, -284, -121, -42], "900 K": [-544, -348, -174, -69]}, "b": {"300 K": [-384, -195, -60, null], "600 K": [-477, -282, -118, -60], "900 K": [-542, -346, -173, -84]}, "c": {"300 K": [-383, -194, -59, null], "600 K": [-475, -280, -115, -45], "900 K": [-537, -341, -166, -65]}}, "conductivity_over_relaxation_time_1e18_per_ohm_m_s": {"300 K": [0.065, 0.64, 5.9, null], "600 K": [0.061, 0.61, 5.7, 35], "900 K": [0.057, 0.56, 5.2, 32]}, "conductivity_over_relaxation_time_by_axis_1e18_per_ohm_m_s": {"a": {"300 K": [0.07, 0.69, 6.5, null], "600 K": [0.066, 0.66, 6.2, 40], "900 K": [0.062, 0.62, 5.8, 36]}, "b": {"300 K": [0.071, 0.7, 6.5, null], "600 K": [0.067, 0.67, 6.2, 40], "900 K": [0.062, 0.62, 5.7, 37]}, "c": {"300 K": [0.054, 0.53, 4.8, null], "600 K": [0.051, 0.5, 4.6, 26], "900 K": [0.046, 0.46, 4.2, 24]}}, "fermi_level_above_the_conduction_band_bottom_eV": {"300 K": [-0.05, 0.02, 0.17, null], "600 K": [-0.16, -0.03, 0.16, 0.49], "900 K": [-0.29, -0.1, 0.12, 0.47]}, "conductivity_mass_in_electron_masses": {"300 K": [0.43, 0.44, 0.48, null], "600 K": [0.46, 0.46, 0.5, 0.8], "900 K": [0.5, 0.5, 0.54, 0.87]}, "seebeck_mass_in_electron_masses": {"300 K": [0.42, 0.43, 0.44, null], "600 K": [0.44, 0.44, 0.48, 0.84], "900 K": [0.48, 0.49, 0.54, 0.85]}, "highest_power_factor_over_relaxation_time_1e10_W_per_m_K2_s": {"300 K": 3.3, "600 K": 10, "900 K": 19}, "doping_at_that_power_factor_per_cm3": {"300 K": 4e+20, "600 K": 5e+20, "900 K": 5e+20}, "seebeck_coefficient_at_that_power_factor_microvolt_per_K": {"300 K": -39, "600 K": -69, "900 K": -98}, "with_a_coefficient_of_at_least_100_microvolt_per_K": {"highest_power_factor_over_relaxation_time_1e10_W_per_m_K2_s": {"300 K": 2.7, "600 K": 8.2, "900 K": 19}, "doping_at_that_power_factor_per_cm3": {"300 K": 3e+19, "600 K": 1e+20, "900 K": 5e+20}, "seebeck_coefficient_at_that_power_factor_microvolt_per_K": {"300 K": -130, "600 K": -101, "900 K": -101}}, "gap_of_these_bands_eV": 2.5}, "ground_state": {"method": "r²SCAN+rVV10", "program": "dft", "energy_above_hull_meV_per_atom": 11, "magnetic_order": "none"}, "notes_on_the_results": {"notes": ["The bands have a gap of 2.50 eV, against a gap of 2.54 eV without spin–orbit coupling.", "Within 0.3 eV of their bottom, the conduction bands have minima at the zone-boundary point k = (0, 1, 0) (one valley). Here k is in the reciprocal axes of the conventional cell. Valleys with a barrier of under 15 meV between them count as one. Where two bands cross, the interpolation can make the crossing look like a valley.", "The sums count the calculated bands' states within 1.2 eV of the band edges, with BoltzTraP2's limit on the Fermi function's argument (fd._FD_XMAX) set to 60. For the second set, our script finds the mean squared velocity at each energy in bins of 0.005 meV, on up to eight randomly shifted k-meshes.", "BoltzTraP2 interpolated the bands from 320 k-points that symmetry leaves distinct, and misses further points near the edges by about 1 meV. The crystal's lattice planes lie up to 11.2 Å apart, so each k-point near a band edge was put on a line of 12 across the zone, at right angles to those planes. As a check, the sums were repeated with lines of half as many, and with a Fourier series that is smoother from one line to the next, each time with other random shifts. That changes the given tables of Seebeck coefficients and conductivities by 5% or less, with a coefficient's size taken as at least 86 μV/K and at most 500.", "A null Seebeck coefficient at one doping is where the Fermi level would lie over 0.5 eV beyond the gap, which wasn't calculated.", "The highest power factor is sought among the dopings of 10¹⁷ to 10²¹ per cm³ that give the coefficient the carriers' own sign, and leave the Fermi level within 0.5 eV of the gap. At 300, 600 and 900 K its coefficient is under 100 μV/K in size, so the carriers' own conduction of heat would leave a poor thermoelectric."]}, "run_times": {"this_property": ["r²SCAN single point, 2 runs (14 atoms): 13 s (24 k-points) and 26 s (108 k-points) on 4 vCPUs (AMD EPYC).", "r²SCAN single point with band energies (14 atoms, 24 k-points, bands at 50 k-points): 12 s on 16 vCPUs (AMD EPYC).", "r²SCAN single point with band energies (14 atoms, 24 k-points, bands at 8 k-points): 14 s on 4 vCPUs (AMD EPYC).", "r²SCAN+SOC single point with band energies, 3 runs (14 atoms, 24 k-points): from 24 s (bands at 26 k-points) to 60 s (bands at 98 k-points) on 16 vCPUs (AMD EPYC), summing to 2.4 min.", "r²SCAN+SOC single point with band energies (14 atoms, 24 k-points, bands at 174 k-points): 2.8 min on 16 vCPUs (Intel Xeon).", "BoltzTraP2, band interpolation and Boltzmann transport, 3 runs (14 atoms, 13 bands): from 16 s to 20 s (both of those: 320 irreducible k-points) on 4 vCPUs (AMD EPYC), summing to 55 s.", "BoltzTraP2, band interpolation and search for valleys (14 atoms, 13 bands, 152 irreducible k-points): 2 s on 4 vCPUs (Intel Xeon).", "Together these used 94 vCPU-minutes."]}}